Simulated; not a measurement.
{"formula": "Pb2Bi2Se5", "space_group": "P-3m1", "property": "lattice thermal conductivity", "of": {"temperature_K": 300}, "method": {"name": "the phonons' Boltzmann equation with three-phonon, four-phonon and isotope scattering, and wave-like tunnelling between branches, on forces from r²SCAN+rVV10", "program": "The DFT code, phono3py 4.13 and FourPhonon 1.3, with our own scripts for the force constants", "known_error": "Our test against measurement left out runs that failed such a check."}, "notes": ["The crystal is taken as perfectly ordered, and any mixing of its elements on one kind of site, as in a solid solution, would usually lower the conductivity, and greatly if their masses differ widely.", "An element's sites are numbered in the order in which the structure lists them.", "Wavevectors q are in the reciprocal axes of the conventional cell.", "The vibrations are calculated without spin–orbit coupling, which can shift them with such heavy atoms.", "The remaining notes are on the crystal's structure and ground state.", "The ground state's two gaps alone don't show whether spin–orbit coupling has inverted the bands.", "Without spin–orbit coupling, the gap in r²SCAN+rVV10 of a compound of Pb, Bi or Po can be far wider than the real one, as it is in PbTe and Bi₂Te₃.", "With spin–orbit coupling a gap in r²SCAN+rVV10 is usually too narrow, unless the bands are inverted, so it needn't be nearer the real one than the gap without."], "caution": "Some of these results are doubtful; see the notes after them.", "values": {"conductivity_W_per_m_K": null}, "structure": {"cell": {"a": 4.223, "c": 16.877}, "sites": [["Pb", "2d", "1/3", "2/3", 0.1089], ["Bi", "2c", 0, 0, 0.3298], ["Se", "1a", 0, 0, 0], ["Se", "2d", "1/3", "2/3", 0.4186], ["Se", "2d", "1/3", "2/3", 0.7833]], "relaxed_in": "r²SCAN+rVV10", "starting_structure": "a calculated one from the Materials Project"}, "ground_state": {"method": "r²SCAN+rVV10", "program": "dft", "energy_above_hull_meV_per_atom": 3, "magnetic_order": "none"}, "notes_on_the_results": {"notes": ["The conductivity isn't settled, since much of the heat would pass by tunnelling between modes, which this method overestimates in a crystal of weakly bound layers, chains or molecules.", "The solution itself came to 1.16 W/(m K), as a mean over directions. That and the figures below may be far off, and count as no values. The force constants were fitted to the forces in 100 randomly displaced supercells, with Born charges found by perturbation theory with r²SCAN.", "By direction, the solution came to 1.44 W/(m K) in the plane of a and b, and 0.59 along c. The lowest isn't settled, since much of it is tunnelling between modes, which this method overestimates across weakly bound layers or chains.", "The heat capacity is 1.40 MJ/(m³ K). In displacements as large as classical thermal motion's, the cubic forces are 21% of the harmonic ones. The strongest bonds set that figure, which says little of a loosely held atom. Over all the modes, most of which carry little heat, the phonons' widths are on average 5.5% of their frequencies. Four-phonon collisions make 7% of the scattering of those that carry the heat.", "Half of the heat is carried by phonons below 26 cm⁻¹, and nine tenths below 98, in a spectrum that reaches 172. Half is carried by free paths of over 16 nm, in modes that hold 1.2% of the heat capacity. Half is carried by phonons that are faster than 1.3 km/s, and half by those that live longer than 13 ps. These medians follow whichever modes still carry the heat, so more scattering can raise them.", "By frequency, in steps of 20 cm⁻¹ from zero, the shares of the heat are 41, 28, 13, 5, 4 and 5%, with 4% above 120. By branch, counted from the lowest at each wavevector, the first 6 carry 28, 21, 19, 4, 4 and 2%, and the other 21 together 24%.", "These are the 8 modes with the largest shares of the heat on this mesh of 1,445 wavevectors, each with its number of equivalent wavevectors, its frequency, speed and lifetime, and their joint share: branch 3 at q = (1/17, 0, 0), ×6, 17 cm⁻¹, 3.0 km/s, 36 ps, 4.8%; branch 2 at q = (0, 1/17, 1/5), ×6, 10 cm⁻¹, 1.4 km/s, 140 ps, 3.2%; branch 3 at q = (1/17, 0, 1/5), ×6, 18 cm⁻¹, 2.4 km/s, 47 ps, 3.1%; branch 1 at q = (0, 1/17, 1/5), ×6, 9 cm⁻¹, 1.3 km/s, 140 ps, 2.9%; branch 1 at q = (1/17, 0, 0), ×6, 9 cm⁻¹, 1.9 km/s, 51 ps, 2.8%; branch 3 at q = (0, 0, 1/5), ×2, 11 cm⁻¹, 2.7 km/s, 100 ps, 2.6%; branch 2 at q = (1/17, 0, 0), ×6, 10 cm⁻¹, 1.9 km/s, 46 ps, 2.3%; branch 1 at q = (1/17, 1/17, 1/5), ×12, 15 cm⁻¹, 1.5 km/s, 40 ps, 1.8%. The modes nearest Γ also stand for the longer waves that the mesh misses, so their shares, and those of the lowest frequencies, depend on the mesh.", "It would be 7% higher without four-phonon scattering, the same with one isotope of each element, and 1% lower by relaxation times, which treat every collision as resisting the flow. Tunnelling between modes gives 21% of it, or 0.25 W/(m K), which is left out of the shares of the heat above. Our own correction for the longest sound waves, which phono3py's mesh samples poorly, gives 8% of the conductivity. In grains of 100 nm, whose walls scatter every phonon, it is 0.92 W/(m K), or 79% as much. That includes 0.25 W/(m K) of tunnelling, which was calculated again with the walls' scattering added to the modes' widths. Of the heat in those grains, tunnelling aside, half is carried below 34 cm⁻¹ and nine tenths below 105, and the lowest three branches carry 57%. Tunnelling isn't calculated again for the mean values without four-phonon scattering and with one isotope of each element, but is held at 0.25 W/(m K).", "By the fitted force constants, the lowest optical mode at Γ is 25 cm⁻¹, moving the atoms mostly perpendicular to c, with 69% of its kinetic energy on Bi, 19% on Se (14% on Se2) and 12% on Pb; and the lowest mode of the waves that double the cell, at A, is 12 cm⁻¹, moving the atoms mostly perpendicular to c, with 40% of its kinetic energy on Pb, 34% on Bi and 26% on Se (11% on Se3). Under 40 cm⁻¹ the fit can be off by tens of cm⁻¹, and can hide a weak instability. A mode can be low because its atoms are heavy, so these shares needn't show which atom is held most loosely.", "At 300 K its phonons are strongly damped. Heat then also shifts their frequencies, which is left out, and can change the value by a third or more.", "A separate calculation of its harmonic spectrum, by frozen waves, found no imaginary mode at its own wavevectors."]}, "run_times": {"this_property": ["Drawing of randomly displaced supercells: 1 s on 4 vCPUs (AMD EPYC).", "r²SCAN+rVV10 single point, 86 runs: from 9 s (45 atoms, 4 k-points) to 48 s (45 atoms, 24 k-points) on 16 vCPUs (AMD EPYC), summing to 19 min.", "r²SCAN+rVV10 single point, 18 runs: from 19 s (27 atoms, 8 k-points) to 27 s (36 atoms, 4 k-points) on 4 vCPUs (AMD EPYC), summing to 6.8 min.", "r²SCAN DFPT permittivity and Born charges with their ground state (9 atoms, 225 k-points, 1,152-point k-mesh for the density and further k-points of its own for the field's response): 53 s on 16 vCPUs (AMD EPYC).", "phono3py and FourPhonon, phonon Boltzmann transport with three-phonon scattering and randomly sampled four-phonon processes, after a fit of force constants to given forces (9 atoms, 1,445 three-phonon q-points): 3.2 min on 16 vCPUs (AMD EPYC).", "Together these used 6.6 vCPU-hours."]}}